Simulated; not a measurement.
{"series": "the step X–H → H in one of that atom's back bonds (X is the site's own atom), at the dangling bonds in a stack of nitrided SiO₂ on 4H-SiC(11-20)", "what_changes": "the site", "about": "These values are gathered from the members' own records, and the series may have further members that aren't given here. A pair of members is compared in the methods that have both. The methods disagree on it if two put it in opposite orders, each by more than any stated margin, and it's otherwise too close to tell if one is within that margin. Signs are counted likewise. A percentage is null where the mean size is within the margin. Agreement between methods doesn't show that they're right.", "quantities": [{"quantity": "the barrier from the start, in eV", "methods_and_checks": ["Plane-wave PAW DFT, with waves that fade out about a cutoff of 510 eV and end at 561, the one k-point (¼, ¼, ¼) and 0.01 eV of Gaussian smearing. A learned potential proposed each route, and r²SCAN and HSE06 each relaxed its ends and its elastic band, unless a member's note says otherwise. The other hybrids are single points on HSE06's path, and the other functionals on r²SCAN's. Each member has its own lowest route, so the partner atoms can differ, as well as what the series changes. A route has a start and an end. Each is this route's own local minimum, with the reactants or the products side by side, and their lowest form can lie well under it. Against 10 measured activation energies of H₂'s reaction with dangling bonds and of the H's loss, with zero-point terms, HSE06 was 0.35 eV off on average (16% of their size). That missed our marks, but beat predicting no change between like cases. The others' mean misses were: HISS 0.36 eV (17%), r²SCAN 0.39 eV (18%). At the Si and Ge of a channel, its barriers counted from H₂ in the gas were on average 0.33 eV too low (21%), and its energies to free an H atom 0.48 eV too high (18%). Some of the measured barriers count from H₂ dissolved in the oxide, which could move that first error by 0.1 eV (6%) either way. Those are all in Si, SiGe, SiC or SiO₂, and no other material's, passivant's or step's energy was checked."], "members": [{"member": "a dangling bond on Si, backed by two C and one N, at H162, 0.6 Å into the 4H-SiC from interface 1, 4H-SiC(11-20) under nitrided SiO₂", "note": "In HSE06 and r²SCAN H252 ends on C144 alone, and not midway in a bond.", "HSE06": 3.25, "HISS": 3.49, "r²SCAN": 3.16, "RPBE": 3.04}, {"member": "a dangling bond on Si, backed by two C and one N, at H164, 0.6 Å into the 4H-SiC from interface 2, 4H-SiC(11-20) under nitrided SiO₂", "HSE06": 3.17, "HISS": 3.42, "r²SCAN": 3.08, "RPBE": 2.93}], "agreement": {"margin": 0.05, "all methods": {"on_each_member's_sign": {"agree": 2, "disagree": 0}, "on_each_pair's_order": {"agree": 1, "disagree": 0}}, "HISS against HSE06": {"on_each_member's_sign": {"agree": 2, "disagree": 0}, "on_each_pair's_order": {"agree": 1, "disagree": 0}, "mean_difference": 0.245, "mean_absolute_difference_as_percent_of_the_mean_size": 7.6, "mean_absolute_difference_in_changes_between_members_as_percent_of_their_mean_size": 12.5}, "r²SCAN against HSE06": {"on_each_member's_sign": {"agree": 2, "disagree": 0}, "on_each_pair's_order": {"agree": 1, "disagree": 0}, "mean_difference": -0.09, "mean_absolute_difference_as_percent_of_the_mean_size": 2.8, "mean_absolute_difference_in_changes_between_members_as_percent_of_their_mean_size": 0.0}, "RPBE against HSE06": {"on_each_member's_sign": {"agree": 2, "disagree": 0}, "on_each_pair's_order": {"agree": 1, "disagree": 0}, "mean_difference": -0.225, "mean_absolute_difference_as_percent_of_the_mean_size": 7.0, "mean_absolute_difference_in_changes_between_members_as_percent_of_their_mean_size": 37.5}}}, {"quantity": "the reverse barrier, in eV", "methods_and_checks": ["Plane-wave PAW DFT, with waves that fade out about a cutoff of 510 eV and end at 561, the one k-point (¼, ¼, ¼) and 0.01 eV of Gaussian smearing. A learned potential proposed each route, and r²SCAN and HSE06 each relaxed its ends and its elastic band, unless a member's note says otherwise. The other hybrids are single points on HSE06's path, and the other functionals on r²SCAN's. Each member has its own lowest route, so the partner atoms can differ, as well as what the series changes. A route has a start and an end. Each is this route's own local minimum, with the reactants or the products side by side, and their lowest form can lie well under it. Against 10 measured activation energies of H₂'s reaction with dangling bonds and of the H's loss, with zero-point terms, HSE06 was 0.35 eV off on average (16% of their size). That missed our marks, but beat predicting no change between like cases. The others' mean misses were: HISS 0.36 eV (17%), r²SCAN 0.39 eV (18%). At the Si and Ge of a channel, its barriers counted from H₂ in the gas were on average 0.33 eV too low (21%), and its energies to free an H atom 0.48 eV too high (18%). Some of the measured barriers count from H₂ dissolved in the oxide, which could move that first error by 0.1 eV (6%) either way. Those are all in Si, SiGe, SiC or SiO₂, and no other material's, passivant's or step's energy was checked."], "members": [{"member": "a dangling bond on Si, backed by two C and one N, at H162, 0.6 Å into the 4H-SiC from interface 1, 4H-SiC(11-20) under nitrided SiO₂", "note": "In HSE06 and r²SCAN H252 ends on C144 alone, and not midway in a bond.", "HSE06": 0.6, "HISS": 0.69, "r²SCAN": 0.52, "RPBE": 0.51}, {"member": "a dangling bond on Si, backed by two C and one N, at H164, 0.6 Å into the 4H-SiC from interface 2, 4H-SiC(11-20) under nitrided SiO₂", "HSE06": 0.47, "HISS": 0.54, "r²SCAN": 0.38, "RPBE": 0.4}], "agreement": {"margin": 0.05, "all methods": {"on_each_member's_sign": {"agree": 2, "disagree": 0}, "on_each_pair's_order": {"agree": 1, "disagree": 0}}, "HISS against HSE06": {"on_each_member's_sign": {"agree": 2, "disagree": 0}, "on_each_pair's_order": {"agree": 1, "disagree": 0}, "mean_difference": 0.08, "mean_absolute_difference_as_percent_of_the_mean_size": 15.0, "mean_absolute_difference_in_changes_between_members_as_percent_of_their_mean_size": 15.4}, "r²SCAN against HSE06": {"on_each_member's_sign": {"agree": 2, "disagree": 0}, "on_each_pair's_order": {"agree": 1, "disagree": 0}, "mean_difference": -0.085, "mean_absolute_difference_as_percent_of_the_mean_size": 15.9, "mean_absolute_difference_in_changes_between_members_as_percent_of_their_mean_size": 7.7}, "RPBE against HSE06": {"on_each_member's_sign": {"agree": 2, "disagree": 0}, "on_each_pair's_order": {"agree": 1, "disagree": 0}, "mean_difference": -0.08, "mean_absolute_difference_as_percent_of_the_mean_size": 15.0, "mean_absolute_difference_in_changes_between_members_as_percent_of_their_mean_size": 15.4}}}, {"quantity": "the reaction energy, in eV", "methods_and_checks": ["Plane-wave PAW DFT, with waves that fade out about a cutoff of 510 eV and end at 561, the one k-point (¼, ¼, ¼) and 0.01 eV of Gaussian smearing. A learned potential proposed each route, and r²SCAN and HSE06 each relaxed its ends and its elastic band, unless a member's note says otherwise. The other hybrids are single points on HSE06's path, and the other functionals on r²SCAN's. Each member has its own lowest route, so the partner atoms can differ, as well as what the series changes. A route has a start and an end. Each is this route's own local minimum, with the reactants or the products side by side, and their lowest form can lie well under it. Against 10 measured activation energies of H₂'s reaction with dangling bonds and of the H's loss, with zero-point terms, HSE06 was 0.35 eV off on average (16% of their size). That missed our marks, but beat predicting no change between like cases. The others' mean misses were: HISS 0.36 eV (17%), r²SCAN 0.39 eV (18%). At the Si and Ge of a channel, its barriers counted from H₂ in the gas were on average 0.33 eV too low (21%), and its energies to free an H atom 0.48 eV too high (18%). Some of the measured barriers count from H₂ dissolved in the oxide, which could move that first error by 0.1 eV (6%) either way. Those are all in Si, SiGe, SiC or SiO₂, and no other material's, passivant's or step's energy was checked."], "members": [{"member": "a dangling bond on Si, backed by two C and one N, at H162, 0.6 Å into the 4H-SiC from interface 1, 4H-SiC(11-20) under nitrided SiO₂", "note": "In HSE06 and r²SCAN H252 ends on C144 alone, and not midway in a bond.", "HSE06": 2.66, "HISS": 2.8, "r²SCAN": 2.64, "RPBE": 2.53}, {"member": "a dangling bond on Si, backed by two C and one N, at H164, 0.6 Å into the 4H-SiC from interface 2, 4H-SiC(11-20) under nitrided SiO₂", "HSE06": 2.7, "HISS": 2.88, "r²SCAN": 2.7, "RPBE": 2.53}], "agreement": {"margin": 0.05, "all methods": {"on_each_member's_sign": {"agree": 2, "disagree": 0}, "on_each_pair's_order": {"agree": 0, "disagree": 0, "too_close_to_tell": 1}}, "HISS against HSE06": {"on_each_member's_sign": {"agree": 2, "disagree": 0}, "on_each_pair's_order": {"agree": 0, "disagree": 0, "too_close_to_tell": 1}, "mean_difference": 0.16, "mean_absolute_difference_as_percent_of_the_mean_size": 6.0, "mean_absolute_difference_in_changes_between_members_as_percent_of_their_mean_size": null}, "r²SCAN against HSE06": {"on_each_member's_sign": {"agree": 2, "disagree": 0}, "on_each_pair's_order": {"agree": 0, "disagree": 0, "too_close_to_tell": 1}, "mean_difference": -0.01, "mean_absolute_difference_as_percent_of_the_mean_size": 0.4, "mean_absolute_difference_in_changes_between_members_as_percent_of_their_mean_size": null}, "RPBE against HSE06": {"on_each_member's_sign": {"agree": 2, "disagree": 0}, "on_each_pair's_order": {"agree": 0, "disagree": 0, "too_close_to_tell": 1}, "mean_difference": -0.15, "mean_absolute_difference_as_percent_of_the_mean_size": 5.6, "mean_absolute_difference_in_changes_between_members_as_percent_of_their_mean_size": null}}}, {"quantity": "the top's height over the separated reactants, with the site neutral, any molecule in the gas and any carrier at the band edge of 4H-SiC, in eV", "methods_and_checks": ["Plane-wave PAW DFT, with waves that fade out about a cutoff of 510 eV and end at 561, the one k-point (¼, ¼, ¼) and 0.01 eV of Gaussian smearing. A learned potential proposed each route, and r²SCAN and HSE06 each relaxed its ends and its elastic band, unless a member's note says otherwise. The other hybrids are single points on HSE06's path, and the other functionals on r²SCAN's. Each member has its own lowest route, so the partner atoms can differ, as well as what the series changes. A route has a start and an end. Each is this route's own local minimum, with the reactants or the products side by side, and their lowest form can lie well under it. Against 10 measured activation energies of H₂'s reaction with dangling bonds and of the H's loss, with zero-point terms, HSE06 was 0.35 eV off on average (16% of their size). That missed our marks, but beat predicting no change between like cases. The others' mean misses were: HISS 0.36 eV (17%), r²SCAN 0.39 eV (18%). At the Si and Ge of a channel, its barriers counted from H₂ in the gas were on average 0.33 eV too low (21%), and its energies to free an H atom 0.48 eV too high (18%). Some of the measured barriers count from H₂ dissolved in the oxide, which could move that first error by 0.1 eV (6%) either way. Those are all in Si, SiGe, SiC or SiO₂, and no other material's, passivant's or step's energy was checked."], "members": [{"member": "a dangling bond on Si, backed by two C and one N, at H162, 0.6 Å into the 4H-SiC from interface 1, 4H-SiC(11-20) under nitrided SiO₂", "note": "In HSE06 and r²SCAN H252 ends on C144 alone, and not midway in a bond.", "HSE06": 3.25, "HISS": 3.49, "r²SCAN": 3.16, "RPBE": 3.04}, {"member": "a dangling bond on Si, backed by two C and one N, at H164, 0.6 Å into the 4H-SiC from interface 2, 4H-SiC(11-20) under nitrided SiO₂", "HSE06": 3.17, "HISS": 3.42, "r²SCAN": 3.08, "RPBE": 2.93}], "agreement": {"margin": 0.05, "all methods": {"on_each_member's_sign": {"agree": 2, "disagree": 0}, "on_each_pair's_order": {"agree": 1, "disagree": 0}}, "HISS against HSE06": {"on_each_member's_sign": {"agree": 2, "disagree": 0}, "on_each_pair's_order": {"agree": 1, "disagree": 0}, "mean_difference": 0.245, "mean_absolute_difference_as_percent_of_the_mean_size": 7.6, "mean_absolute_difference_in_changes_between_members_as_percent_of_their_mean_size": 12.5}, "r²SCAN against HSE06": {"on_each_member's_sign": {"agree": 2, "disagree": 0}, "on_each_pair's_order": {"agree": 1, "disagree": 0}, "mean_difference": -0.09, "mean_absolute_difference_as_percent_of_the_mean_size": 2.8, "mean_absolute_difference_in_changes_between_members_as_percent_of_their_mean_size": 0.0}, "RPBE against HSE06": {"on_each_member's_sign": {"agree": 2, "disagree": 0}, "on_each_pair's_order": {"agree": 1, "disagree": 0}, "mean_difference": -0.225, "mean_absolute_difference_as_percent_of_the_mean_size": 7.0, "mean_absolute_difference_in_changes_between_members_as_percent_of_their_mean_size": 37.5}}}]}